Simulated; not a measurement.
{"formula": "MnRhSe4", "space_group": "P2/m", "property": "magnetocrystalline anisotropy and orbital moments", "method": {"name": "r²SCAN with spin–orbit coupling, in the projected form, by second variation, summed by tetrahedra", "program": "dft", "known_error": "On 20 ferromagnetic metals in our tests, given their measured structures and orders, it had the measured easy direction for 16 and the anisotropy constant within a factor of two for 10, but another order can reverse its sign. r²SCAN has no unique form for spins that can tilt. On 60 random magnets with small cells, in the DFT code but with smearing, older PAW data and coarser k-meshes, the spin–orbit part in its multicollinear form, which we trust less, differed from the projected form's by a median of 21%, and had the other sign for 6. In the projected form, second variation came within 10% of self-consistent runs for 56 of the 58 of those that had both."}, "notes": ["The anisotropy is for 0 K, and includes the dipolar energy. We haven't tested the orbital moments against measurements.", "An element's sites are numbered as they come in the structure.", "The remaining notes are on the crystal's structure and ground state.", "Without a U, r²SCAN+rVV10 can turn an insulating sulfide or selenide with moments into a metal, as r²SCAN did GaV₄S₈ in our tests, though most such metals had no gap in HSE06 either.", "r²SCAN+rVV10 can give a metal moments that are too large, or that the real one lacks, and can choose the wrong order."], "values": {"anisotropy_constant_MJ_per_m3": 0.24, "anisotropy_energy_meV_per_magnetic_atom": 0.18, "easy_axis": "[1 0 0.07]", "hard_axis": "[−0.10 0 1]", "direction_is_clear_of_the_k_point_error": true, "orbital_moments_μB": {"spins along [1 0 0.07]": {"Mn": 0.025, "Se1": 0.006, "Se2": 0.009}, "spins along b": {"Mn": 0.024, "Se1": 0.007, "Se2": 0.006}}}, "structure": {"cell": {"a": 5.287, "b": 3.647, "c": 6.198, "beta": 90.08}, "sites": [["Mn", "1a", 0, 0, 0], ["Rh", "1f", 0, 0.5, 0.5], ["Se", "2m", 0.2552, 0, 0.6623], ["Se", "2n", 0.2531, 0.5, 0.1631]], "relaxed_in": "r²SCAN+rVV10", "starting_structure": "a calculated one from the Alexandria database"}, "ground_state": {"method": "r²SCAN+rVV10", "program": "dft", "energy_above_hull_meV_per_atom": 52, "magnetic_order": "antiferromagnetic"}, "notes_on_the_results": {"notes": ["In the calculated order, spins are parallel out to 5.29 Å, and opposed in all of the Mn–Mn pairs at 6.20 Å and in none at 6.42 Å. The real crystal's pattern can be another.", "Spin–orbit coupling is added to the collinear state by second variation. In r²SCAN the spin moments within atomic spheres are Mn ±3.25, Se1 ±0.07, Se2 ±0.12 μB.", "The easiest direction is [1 0 0.07]. Spins along b cost 0.176 meV per magnetic atom more, and along [−0.10 0 1], the hardest, 0.291. The barrier between the first two is K = 0.237 MJ/m³, to within about 0.028 from the k-points and how they are summed.", "In meV per magnetic atom, the energy along b less that along [1 0 0.07] is made of +0.196 from spin–orbit coupling in second variation with smearing, +0.003 from removing the smearing and −0.022 from the dipolar fields between the atoms (without a sample's shape). Half the change in each element's spin–orbit energy is Mn +0.047, Rh +0.035, Se +0.074. That splits what two elements cause together equally between them, and would add up to the first part if second order were exact.", "Orbital moments are means over a site's atoms, projected on orthogonalised (Löwdin) atomic orbitals, in second variation, and positive where parallel to the atom's spin.", "The dipolar part is summed over the spin density of the run without spin–orbit coupling. It leaves out each atom's field on itself, taking an atom to be all the points that lie nearest to it. With touching spheres as the atoms, it would be −0.021 meV per magnetic atom, in place of −0.022.", "In its projected form, r²SCAN sees the spin density only along the direction that is being tested, so a tilt of the spins away from that direction has no exchange field.", "The finest k-mesh has 1,536 points. The directions' energies are summed on it by tetrahedra, which have no smearing but converge more slowly with the k-mesh. The density, the spin and orbital moments and the elements' shares have a Gaussian smearing of 0.1 eV. The PAW data and the cutoff, of 528 eV, are the defaults of the DFT code."]}, "run_times": {"this_property": ["r²SCAN single point (12 atoms, 192 k-points, spin-polarised): 36 s on 8 vCPUs (Intel Xeon).", "NumPy and SciPy, dipolar sum over the spin density: 7 s on 8 vCPUs (Intel Xeon).", "r²SCAN single point with force-theorem magnetic anisotropy, continued from the converged state (12 atoms, 192 k-points, 1,536-point k-mesh for the non-self-consistent bands, spin-polarised): 5.8 min on 8 vCPUs (Intel Xeon).", "Together these used 53 vCPU-minutes."]}}